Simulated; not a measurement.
{"formula": "CaMg2", "space_group": "I4/mmm", "property": "electric field gradients and quadrupole couplings", "method": {"name": "r²SCAN", "program": "dft", "known_error": "In our tests on 74 crystals, 83 quadrupole couplings of various elements lay typically 10% from the measured ones, and within 25% four times in five, though small ones can be far off."}, "notes": ["The gradients are for atoms at rest. Vzz is the tensor's principal value of largest size. A coupling is the size of eQVzz/h, for the isotope's tabulated quadrupole moment Q (Stone, IAEA, INDC(NDS)-0833, 2021)."], "caution": "Some of these results are doubtful; see the notes after them.", "values": {"sites": {"Ca": {"Vzz_1e21_V_per_m2": -0.51, "asymmetry": 0.07, "isotope": "43Ca", "quadrupole_coupling_size_MHz": 0.504, "highest_NQR_line_MHz": 0.108}, "Mg": {"Vzz_1e21_V_per_m2": -0.06, "asymmetry": 0.03, "Vzz_axis": "along c", "isotope": "25Mg", "quadrupole_coupling_size_MHz": 0.312, "highest_NQR_line_MHz": 0.093}}}, "structure": {"cell": {"a": 3.699, "c": 12.333}, "sites": [["Ca", "2a", 0, 0, 0], ["Mg", "4e", 0, 0, 0.3163]], "relaxed_in": "r²SCAN", "starting_structure": "a calculated one from the Materials Project"}, "ground_state": {"method": "r²SCAN", "program": "dft", "energy_above_hull_meV_per_atom": 75, "magnetic_order": "none"}, "notes_on_the_results": {"notes": ["At Ca, a coarser mesh of k-points may change the gradient by up to a quarter, or by 0.04 × 10²¹ V/m² where it is small.", "The remaining notes are on the crystal's structure and ground state.", "The crystal's relaxation began in space group C2/m with 6 atoms in the primitive cell, and ended within 0.03 Å of the higher symmetry of space group I4/mmm.", "The crystal lies 75 meV per atom above another structure of this formula, a measured one (COD 4313238) in space group P6_3/mmc."]}, "run_times": {"this_property": ["r²SCAN single point with electric field gradients, 2 runs (3 atoms): 12 s (6,480 k-points) and 23 s (12,000 k-points) on 16 vCPUs (Intel Xeon)."]}}